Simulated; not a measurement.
{"formula": "Sr5SeS4", "space_group": "C2/m", "property": "point defect", "of": {"defect": "Tb on Sr's site", "site": ["Sr", "4i", 0.3969, 0, 0.6034]}, "method": {"name": "HSE06 supercell at one k-point, with the atoms held where r²SCAN+rVV10 left them after a search in PBEsol, and corrected for its size, with the 4f electrons of Tb held in the core, as many as Tb³⁺ has", "program": "VASP 6.6.1, with our DFT code for the band gap and the permittivities, and pydefect 0.10.1 for the correction", "known_error": "This sort of defect wasn't checked systematically, but donors' levels deeper than 0.1 eV were 0.3 eV from measured ones on average, and anion vacancies' 0.5 eV; any level at which the 4f shell of Tb gains or loses an electron is missing, and so is any charge that needs one."}, "notes": ["Only the nearest neighbours are listed, so longer bonds may be left out.", "The remaining notes are on the crystal's structure and ground state.", "The gap in r²SCAN+rVV10 is typically 20 to 30% too narrow, by our tests."], "caution": "Some of these results are doubtful; see the notes after them.", "structure": {"cell": {"a": 14.216, "b": 4.285, "c": 10.502, "beta": 119.5}, "sites": [["Sr", "2a", 0, 0, 0], ["Sr", "4i", 0.2019, 0, 0.8045], ["Sr", "4i", 0.3969, 0, 0.6034], ["Se", "2c", 0, 0, 0.5], ["S", "4i", 0.2007, 0, 0.2981], ["S", "4i", 0.4008, 0, 0.0996]], "relaxed_in": "r²SCAN+rVV10", "starting_structure": "a calculated one from the Alexandria database"}, "values": {"host_band_gap_eV": 3.29, "stable_charges": [1, 0], "further_charges_may_be_stable": true, "transition_levels": [{"charges": "+1/0", "above_valence_band_eV": null, "below_conduction_band_eV": null}]}, "ground_state": {"method": "r²SCAN+rVV10", "program": "our DFT code", "energy_above_hull_meV_per_atom": 5, "magnetic_order": "none"}, "notes_on_the_results": {"notes": ["Charges from +1 to −1 were calculated, in a supercell of 50 atoms whose images lie 10.5 Å apart. There, at one mean-value k-point, away from Γ, VASP relaxed twelve defect structures with PBEsol, and then, with r²SCAN+rVV10, the best at each charge that the defect held. A relaxation stops, often at its first step in the second functional, once it is predicted to gain under 4 meV more in the first or 8 meV in the second, and that gain is counted. One that runs out of steps may have up to 50 meV left. The size correction (after Kumagai and Oba) uses a static permittivity of 10.3. Of three sites it is on the one that is lowest at a charge of +1, by 0.00 and 0.00 eV in PBEsol. Its other charges were started only there, and on another site its levels may differ.", "VASP then ran HSE06 on three of the defect's structures and on the perfect cell, with the atoms held. Those are the states that were stable in r²SCAN or might become so, and the hybrid hasn't tested any other charge. The valence-band top is the perfect cell's highest level, moved by r²SCAN's step from its k-point to the true top, and the gap of 3.3 eV is HSE06's by our DFT code.", "A carrier is widely spread in the hybrid. In so small a cell its exchange with itself and the size correction then make its level too deep, so that isn't settled.", "As the Fermi level rises through the gap, the defect's charge goes from +1 to 0. (+1/0) isn't settled, and came out 3.22 eV above the valence-band top and 0.07 eV below the conduction-band bottom. No negative state was found to be stable in the gap (though the crossing (0/−1) lies only 0.23 eV inside the conduction band).", "Counting from the valence-band top, the study from r²SCAN+rVV10's energies, in the same gap, has (+1/0) shallow, about 0.052 eV from the conduction-band bottom by a hydrogen-like model.", "At a charge of +1, it has 4 S at 2.79 to 2.84 Å and 2 Se at 2.93 Å, where Sr had 4 S at 3.00 to 3.04 Å and 2 Se at 3.08 Å. At a charge of 0, with one unpaired electron, it has 4 S at 2.80 to 2.86 Å and 2 Se at 2.94 Å, where Sr had 4 S at 3.00 to 3.04 Å and 2 Se at 3.08 Å.", "At a charge of 0 a carrier has a wide orbital, which in so small a cell gains up to 0.09 eV too much by exchange with itself, so it may be bound that much less.", "The 4f electrons of Tb are held in the core, so any band edge, level or trapping that they would bring is left out. At a charge of −1 the extra electrons spread widely from each of the search's usual starting structures that settled in PBEsol, whose conduction band lies too low. So four distorted starting structures were relaxed again at a k-point where that band lies 0.68 eV higher. None gave a settled structure with those electrons localised in the gap. A DX centre isn't ruled out.", "HSE06 often makes so wide a gap too narrow, by a few tenths of an eV or, in the widest, by over 2 eV, so levels may lie further from one edge or both than is given, and one just inside the true gap may be missed."]}, "run_times": {"this_property": ["Our DFT code, r²SCAN single point, 2 runs (10 atoms): 6 s (36 k-points) and 16 s (144 k-points) on 4 vCPUs (AMD EPYC).", "Our DFT code, r²SCAN single point with band energies (10 atoms, 36 k-points, bands at 86 k-points): 8 s on 16 vCPUs (AMD EPYC).", "Our DFT code, r²SCAN single point with band energies (10 atoms, 36 k-points, bands at 33 k-points): 13 s on 4 vCPUs (AMD EPYC).", "Our DFT code, HSE06 single point with band energies (10 atoms, 36 k-points, bands at 1 k-point): 43 s on 16 vCPUs (Intel Xeon).", "Our DFT code, r²SCAN single point with band energies (10 atoms, 81 k-points, bands at 4 k-points): 12 s on 4 vCPUs (Intel Xeon).", "Our DFT code, r²SCAN DFPT Γ-point phonons, permittivity and Born charges with their ground state (10 atoms, 36 k-points, further k-points of its own for the field's response): 22 s on 16 vCPUs (Intel Xeon).", "pydefect, finite-size charge corrections, 15 runs: 2 to 3 s each on 4 vCPUs, summing to 32 s.", "Its runs, timed or not, include those on the perfect crystal, and the semilocal search for the defect's structures."]}}